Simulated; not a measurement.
{"formula": "GdSbAt6", "space_group": "C2", "property": "Mössbauer parameters", "of": {"nucleus": "155Gd"}, "method": {"name": "r²SCAN+rVV10", "program": "dft", "known_error": "In our tests its isomer shifts missed 17 measured ones by 0.02 mm/s on average, of a range of 0.7."}, "notes": ["The parameters are for atoms at rest. Velocities are for the γ ray of 86.5 keV. The coupling is eQVzz, for the ground level's tabulated quadrupole moment Q of +1270 mb (Stone, IAEA, INDC(NDS)-0833, 2021).", "The isomer shift is against a source in SmPd₃, from the density at the nucleus by a straight line that is fitted to the measured shifts of 17 sites. Thirteen of those sites are in closely related silicides, and none is in an oxide. In our tests on three metals, Vzz was 0.4 to 1.6 times the measured one.", "Spin–orbit coupling is left out, which can move the gradients at and beside Gd, Sb and At. In our tests it moved some heavy elements' by next to nothing, and Bi's in Bi₂Se₃ by over half.", "The gradients are those of the magnetic state, whose order, uneven filling of the orbitals or slight distortion can give a site a gradient or an asymmetry that the structure's symmetry forbids.", "The remaining notes are on the crystal's structure and ground state.", "Nearly all the compounds of At from which the hull is built are copies of like elements' compounds, so a missing competing phase is likelier than usual.", "Spin–orbit coupling, left out unless a result names it, is strong in At. In our r²SCAN tests it raised four astatides' formation energies by 0.2 eV per At atom, lowered KAtF₄'s by as much, and narrowed the astatides' gaps by up to 0.9 eV.", "The gap in r²SCAN+rVV10 is typically 20 to 30% too narrow, by our tests.", "With spin–orbit coupling a gap in r²SCAN+rVV10 is usually too narrow, so it needn't be nearer the real one than the gap without.", "r²SCAN+rVV10 can choose the wrong magnetic order, or give one to a crystal that really has none."], "caution": "The crystal's structure or ground state is in some doubt; see the notes after the results.", "structure": {"cell": {"a": 7.66, "b": 13.257, "c": 7.553, "beta": 109.57}, "sites": [["Gd", "2a", 0, 0, 0], ["Sb", "2a", 0, 0.666, 0], ["At", "4c", 0.2482, 0.8325, 0.26], ["At", "4c", 0.2469, 0.6667, 0.7454], ["At", "4c", 0.2507, 0.0014, 0.7442]], "relaxed_in": "r²SCAN+rVV10", "starting_structure": "a guess, made by putting other elements into another crystal's structure, with its cell estimated from like compounds, by learned potentials and a fit to DFT's volumes"}, "values": {"sites": {"Gd": {"isomer_shift_mm_per_s": 0.52, "quadrupole_coupling_mm_per_s": 0.23, "Vzz_1e21_V_per_m2": 0.52, "asymmetry": 0.37, "Vzz_axis": "towards a neighbouring At"}}}, "ground_state": {"method": "r²SCAN+rVV10", "program": "dft", "energy_above_hull_meV_per_atom": 7, "magnetic_order": "ferromagnetic", "kind_of_order_is_decided_in_this_method": false}, "notes_on_the_results": {"notes": ["No hyperfine field is given, since in our tests at Eu and Gd its contact part was 3 to 8 times the whole measured field.", "The remaining notes are on the crystal's structure and ground state.", "The magnetic order is undecided, since the lowest states are too close to rank with confidence. The spins lie 7.6 Å or more apart and hardly couple, so they would be paramagnetic at all but the lowest temperatures."]}, "run_times": {"this_property": ["r²SCAN+rVV10 single point with electric field gradients (8 atoms, 150 k-points, spin-polarised): 97 s on 16 vCPUs (Intel Xeon)."]}}